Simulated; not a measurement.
{"formula": "Ti2RuPdSb2", "space_group": "I-42d", "property": "infrared spectrum", "method": {"name": "r²SCAN, from the harmonic vibrations at Γ and the Born charges", "program": "dft", "known_error": "In our tests of r²SCAN on 200 measured infrared and Raman lines of 41 crystals, half of the frequencies were within 1.6% and nine in ten within 7%, soft ones worst, but no intensity was compared with a measurement."}, "notes": ["By symmetry, the optical modes are 2A1 + 4B1, seen in Raman spectra alone; 5B2 + 9E, seen in both Raman and infrared spectra; and 4A2, seen in neither.", "Only a few kinds of bond are examined in naming a mode's motion, so it may also stretch others.", "The lines are at their harmonic, transverse frequencies. Stability away from Γ wasn't calculated. Intensities are areas, averaged over directions and for a mole of the formula as it's written. A relative one has the largest as 100, and is null where symmetry forbids the line. Brackets give the direction of the field that is absorbed. Only the main shares of the kinetic energy are given.", "The values leave out spin–orbit coupling."], "caution": "The crystal's structure or ground state is in some doubt; see the notes after the results.", "structure": {"cell": {"a": 6.149, "c": 12.252}, "sites": [["Ti", "8d", 0.239, 0.25, 0.125], ["Ru", "4a", 0, 0, 0], ["Pd", "4b", 0, 0, 0.5], ["Sb", "8d", 0.7522, 0.25, 0.125]], "relaxed_in": "r²SCAN", "starting_structure": "a calculated one from the Open Quantum Materials Database"}, "values": {"infrared_active_lines": 14, "strongest_line_cm-1": 224, "its_intensity_km_per_mol": 1012, "total_intensity_km_per_mol": 3297, "highest_polar_longitudinal_frequency_cm-1": 281, "lines": [{"frequency_cm-1": 102, "symmetry": "E (⊥ c)", "relative_intensity": 0, "raman_active": true, "kinetic_energy": "Sb 56%, Pd 26%"}, {"frequency_cm-1": 102, "symmetry": "B2 (∥ c)", "relative_intensity": 3, "raman_active": true, "kinetic_energy": "Sb 55%, Ru 21%, Pd 20%"}, {"frequency_cm-1": 107, "symmetry": "B1", "relative_intensity": null, "raman_active": true, "kinetic_energy": "Sb 55%, Pd 28%"}, {"frequency_cm-1": 124, "symmetry": "E (⊥ c)", "relative_intensity": 0, "raman_active": true, "kinetic_energy": "Sb 63%, Pd 19%, Ru 17%"}, {"frequency_cm-1": 128, "symmetry": "A2", "relative_intensity": null, "raman_active": false, "kinetic_energy": "Sb 77%, Ti 23%"}, {"frequency_cm-1": 136, "symmetry": "A1", "relative_intensity": null, "raman_active": true, "kinetic_energy": "Sb 80%, Ti 20%"}, {"frequency_cm-1": 141, "symmetry": "A2", "relative_intensity": null, "raman_active": false, "kinetic_energy": "Sb 79%, Ti 21%"}, {"frequency_cm-1": 168, "symmetry": "E (⊥ c)", "relative_intensity": 0, "raman_active": true, "kinetic_energy": "Pd 69%, Ru 20%", "motion": "stretches Pd–Sb"}, {"frequency_cm-1": 174, "symmetry": "B1", "relative_intensity": null, "raman_active": true, "kinetic_energy": "Pd 54%, Ti 28%, Sb 18%", "motion": "stretches Pd–Sb"}, {"frequency_cm-1": 178, "symmetry": "B2 (∥ c)", "relative_intensity": 5, "raman_active": true, "kinetic_energy": "Pd 42%, Ti 33%, Sb 20%", "motion": "stretches Pd–Sb"}, {"frequency_cm-1": 190, "symmetry": "E (⊥ c)", "relative_intensity": 0, "raman_active": true, "kinetic_energy": "Ru 31%, Pd 29%, Sb 25%", "motion": "stretches Pd–Sb"}, {"frequency_cm-1": 197, "symmetry": "E (⊥ c)", "relative_intensity": 29, "raman_active": true, "kinetic_energy": "Sb 47%, Ru 19%, Ti 18%", "motion": "stretches Pd–Sb and Ru–Sb"}, {"frequency_cm-1": 203, "symmetry": "B2 (∥ c)", "relative_intensity": 2, "raman_active": true, "kinetic_energy": "Sb 50%, Ti 31%, Ru 17%", "motion": "stretches Ru–Sb"}, {"frequency_cm-1": 211, "symmetry": "E (⊥ c)", "relative_intensity": 39, "raman_active": true, "kinetic_energy": "Ti 60%, Sb 20%"}, {"frequency_cm-1": 212, "symmetry": "B1", "relative_intensity": null, "raman_active": true, "kinetic_energy": "Ru 76%", "motion": "stretches Ru–Sb"}, {"frequency_cm-1": 223, "symmetry": "E (⊥ c)", "relative_intensity": 30, "raman_active": true, "kinetic_energy": "Ti 45%, Ru 35%", "motion": "stretches Ru–Sb"}, {"frequency_cm-1": 224, "symmetry": "B2 (∥ c)", "relative_intensity": 100, "raman_active": true, "kinetic_energy": "Ti 50%, Ru 38%", "motion": "stretches Ru–Sb"}, {"frequency_cm-1": 241, "symmetry": "E (⊥ c)", "relative_intensity": 44, "raman_active": true, "kinetic_energy": "Ti 70%"}, {"frequency_cm-1": 243, "symmetry": "B2 (∥ c)", "relative_intensity": 1, "raman_active": true, "kinetic_energy": "Ti 64%, Sb 23%"}, {"frequency_cm-1": 243, "symmetry": "E (⊥ c)", "relative_intensity": 73, "raman_active": true, "kinetic_energy": "Ti 63%, Ru 23%"}, {"frequency_cm-1": 244, "symmetry": "B1", "relative_intensity": null, "raman_active": true, "kinetic_energy": "Ti 58%, Sb 26%"}, {"frequency_cm-1": 252, "symmetry": "A2", "relative_intensity": null, "raman_active": false, "kinetic_energy": "Ti 76%, Sb 24%"}, {"frequency_cm-1": 263, "symmetry": "A1", "relative_intensity": null, "raman_active": true, "kinetic_energy": "Ti 80%, Sb 20%"}, {"frequency_cm-1": 263, "symmetry": "A2", "relative_intensity": null, "raman_active": false, "kinetic_energy": "Ti 79%, Sb 21%"}]}, "ground_state": {"method": "r²SCAN", "program": "dft", "energy_above_hull_meV_per_atom": 0, "magnetic_order": "none"}, "notes_on_the_results": {"notes": ["The Born charges, as means over directions and each element's atoms, are 3.30 for Ti, −6.99 for Ru, −3.51 for Pd and 1.95 for Sb. A line's dipole needn't follow from the mean Born charges, since their principal values run from 2.74 to 3.97 for Ti.", "The remaining notes are on the crystal's structure and ground state.", "Without spin–orbit coupling, a narrow gap in r²SCAN of a compound of Sb, Te, Hg or Tl can be too wide as well as too narrow."]}, "run_times": {"this_property": ["r²SCAN DFPT Γ-point phonons, permittivity and Born charges with their ground state (12 atoms, 5×5×5 k-mesh, further k-points of its own for the field's response): 79 s on 16 vCPUs (Intel Xeon)."]}}